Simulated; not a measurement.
{"formula": "Cd5Se4S", "space_group": "P3m1", "property": "infrared spectrum", "method": {"name": "r²SCAN+rVV10, from the harmonic vibrations at Γ and the Born charges, with the response to a field in r²SCAN", "program": "dft", "known_error": "In our tests of r²SCAN on 200 measured infrared and Raman lines of 41 crystals, half of the frequencies were within 1.6% and nine in ten within 7%, soft ones worst, but no intensity was compared with a measurement."}, "notes": ["By symmetry, the optical modes are 19A1 + 19E, seen in both Raman and infrared spectra.", "Only a few kinds of bond are examined in naming a mode's motion, so it may also stretch others.", "The lines are at their harmonic, transverse frequencies. Stability away from Γ wasn't calculated. Intensities are areas, averaged over directions and for a mole of the formula as it's written. A relative one has the largest as 100. Brackets give the direction of the field that is absorbed. Only the main shares of the kinetic energy are given."], "caution": "Some of these results are doubtful; see the notes after them.", "structure": {"cell": {"a": 4.281, "c": 34.916}, "sites": [["Cd", "1a", 0, 0, 0], ["Cd", "1a", 0, 0, 0.1952], ["Cd", "1a", 0, 0, 0.3902], ["Cd", "1a", 0, 0, 0.5934], ["Cd", "1a", 0, 0, 0.7966], ["Cd", "1b", "1/3", "2/3", 0.0934], ["Cd", "1b", "1/3", "2/3", 0.2885], ["Cd", "1b", "1/3", "2/3", 0.4918], ["Cd", "1b", "1/3", "2/3", 0.695], ["Cd", "1b", "1/3", "2/3", 0.8983], ["Se", "1a", 0, 0, 0.1193], ["Se", "1a", 0, 0, 0.3145], ["Se", "1a", 0, 0, 0.5177], ["Se", "1a", 0, 0, 0.7209], ["Se", "1a", 0, 0, 0.9241], ["Se", "1b", "1/3", "2/3", 0.4161], ["Se", "1b", "1/3", "2/3", 0.6193], ["Se", "1b", "1/3", "2/3", 0.8225], ["S", "1b", "1/3", "2/3", 0.0207], ["S", "1b", "1/3", "2/3", 0.2159]], "relaxed_in": "r²SCAN+rVV10", "starting_structure": "a calculated one from the Alexandria database"}, "values": {"infrared_active_lines": 38, "strongest_line_cm-1": 172, "its_intensity_km_per_mol": 608, "total_intensity_km_per_mol": 1824, "highest_polar_longitudinal_frequency_cm-1": 290, "lines": [{"frequency_cm-1": 14, "symmetry": "E (⊥ c)", "relative_intensity": 0, "raman_active": true, "kinetic_energy": "Cd 62%, Se 35%"}, {"frequency_cm-1": 14, "symmetry": "E (⊥ c)", "relative_intensity": 0, "raman_active": true, "kinetic_energy": "Cd 62%, Se 35%"}, {"frequency_cm-1": 24, "symmetry": "E (⊥ c)", "relative_intensity": 0, "raman_active": true, "kinetic_energy": "Cd 63%, Se 35%"}, {"frequency_cm-1": 24, "symmetry": "E (⊥ c)", "relative_intensity": 0, "raman_active": true, "kinetic_energy": "Cd 63%, Se 34%"}, {"frequency_cm-1": 29, "symmetry": "E (⊥ c)", "relative_intensity": 0, "raman_active": true, "kinetic_energy": "Cd 63%, Se 36%"}, {"frequency_cm-1": 30, "symmetry": "E (⊥ c)", "relative_intensity": 0, "raman_active": true, "kinetic_energy": "Cd 64%, Se 35%"}, {"frequency_cm-1": 30, "symmetry": "E (⊥ c)", "relative_intensity": 0, "raman_active": true, "kinetic_energy": "Cd 64%, Se 36%"}, {"frequency_cm-1": 35, "symmetry": "E (⊥ c)", "relative_intensity": 0, "raman_active": true, "kinetic_energy": "Cd 77%"}, {"frequency_cm-1": 36, "symmetry": "E (⊥ c)", "relative_intensity": 0, "raman_active": true, "kinetic_energy": "Cd 76%"}, {"frequency_cm-1": 37, "symmetry": "A1 (∥ c)", "relative_intensity": 0, "raman_active": true, "kinetic_energy": "Cd 62%, Se 36%"}, {"frequency_cm-1": 38, "symmetry": "A1 (∥ c)", "relative_intensity": 0, "raman_active": true, "kinetic_energy": "Cd 64%, Se 31%"}, {"frequency_cm-1": 71, "symmetry": "A1 (∥ c)", "relative_intensity": 0, "raman_active": true, "kinetic_energy": "Cd 65%, Se 35%"}, {"frequency_cm-1": 73, "symmetry": "A1 (∥ c)", "relative_intensity": 0, "raman_active": true, "kinetic_energy": "Cd 69%, Se 26%"}, {"frequency_cm-1": 99, "symmetry": "A1 (∥ c)", "relative_intensity": 0, "raman_active": true, "kinetic_energy": "Cd 72%, Se 28%"}, {"frequency_cm-1": 102, "symmetry": "A1 (∥ c)", "relative_intensity": 0, "raman_active": true, "kinetic_energy": "Cd 79%, Se 17%"}, {"frequency_cm-1": 119, "symmetry": "A1 (∥ c)", "relative_intensity": 0, "raman_active": true, "kinetic_energy": "Cd 84%"}, {"frequency_cm-1": 119, "symmetry": "A1 (∥ c)", "relative_intensity": 0, "raman_active": true, "kinetic_energy": "Cd 84%"}, {"frequency_cm-1": 126, "symmetry": "A1 (∥ c)", "relative_intensity": 0, "raman_active": true, "kinetic_energy": "Cd 90%"}, {"frequency_cm-1": 170, "symmetry": "A1 (∥ c)", "relative_intensity": 83, "raman_active": true, "kinetic_energy": "Se 61%, Cd 38%", "motion": "stretches Cd–Se"}, {"frequency_cm-1": 172, "symmetry": "E (⊥ c)", "relative_intensity": 100, "raman_active": true, "kinetic_energy": "Se 59%, Cd 41%", "motion": "stretches Cd–Se"}, {"frequency_cm-1": 173, "symmetry": "E (⊥ c)", "relative_intensity": 0, "raman_active": true, "kinetic_energy": "Se 60%, Cd 40%", "motion": "stretches Cd–Se"}, {"frequency_cm-1": 173, "symmetry": "E (⊥ c)", "relative_intensity": 9, "raman_active": true, "kinetic_energy": "Se 61%, Cd 39%", "motion": "stretches Cd–Se"}, {"frequency_cm-1": 174, "symmetry": "E (⊥ c)", "relative_intensity": 15, "raman_active": true, "kinetic_energy": "Se 61%, Cd 38%", "motion": "stretches Cd–Se"}, {"frequency_cm-1": 174, "symmetry": "E (⊥ c)", "relative_intensity": 7, "raman_active": true, "kinetic_energy": "Se 62%, Cd 38%", "motion": "stretches Cd–Se"}, {"frequency_cm-1": 175, "symmetry": "E (⊥ c)", "relative_intensity": 2, "raman_active": true, "kinetic_energy": "Se 63%, Cd 37%", "motion": "stretches Cd–Se"}, {"frequency_cm-1": 175, "symmetry": "E (⊥ c)", "relative_intensity": 0, "raman_active": true, "kinetic_energy": "Se 64%, Cd 36%", "motion": "stretches Cd–Se"}, {"frequency_cm-1": 176, "symmetry": "E (⊥ c)", "relative_intensity": 0, "raman_active": true, "kinetic_energy": "Se 64%, Cd 36%", "motion": "stretches Cd–Se"}, {"frequency_cm-1": 190, "symmetry": "A1 (∥ c)", "relative_intensity": 0, "raman_active": true, "kinetic_energy": "Se 84%, Cd 16%", "motion": "stretches Cd–Se"}, {"frequency_cm-1": 193, "symmetry": "A1 (∥ c)", "relative_intensity": 0, "raman_active": true, "kinetic_energy": "Se 79%, Cd 21%", "motion": "stretches Cd–Se"}, {"frequency_cm-1": 197, "symmetry": "A1 (∥ c)", "relative_intensity": 0, "raman_active": true, "kinetic_energy": "Se 72%, Cd 28%", "motion": "stretches Cd–Se"}, {"frequency_cm-1": 200, "symmetry": "A1 (∥ c)", "relative_intensity": 0, "raman_active": true, "kinetic_energy": "Se 68%, Cd 32%", "motion": "stretches Cd–Se"}, {"frequency_cm-1": 201, "symmetry": "A1 (∥ c)", "relative_intensity": 0, "raman_active": true, "kinetic_energy": "Se 68%, Cd 32%", "motion": "stretches Cd–Se"}, {"frequency_cm-1": 204, "symmetry": "A1 (∥ c)", "relative_intensity": 0, "raman_active": true, "kinetic_energy": "Se 63%, Cd 37%", "motion": "stretches Cd–Se"}, {"frequency_cm-1": 206, "symmetry": "A1 (∥ c)", "relative_intensity": 0, "raman_active": true, "kinetic_energy": "Se 61%, Cd 39%", "motion": "stretches Cd–Se"}, {"frequency_cm-1": 225, "symmetry": "E (⊥ c)", "relative_intensity": 0, "raman_active": true, "kinetic_energy": "S 81%, Cd 19%", "motion": "stretches Cd–S"}, {"frequency_cm-1": 225, "symmetry": "E (⊥ c)", "relative_intensity": 57, "raman_active": true, "kinetic_energy": "S 81%, Cd 19%", "motion": "stretches Cd–S"}, {"frequency_cm-1": 280, "symmetry": "A1 (∥ c)", "relative_intensity": 23, "raman_active": true, "kinetic_energy": "S 85%", "motion": "stretches Cd–S"}, {"frequency_cm-1": 290, "symmetry": "A1 (∥ c)", "relative_intensity": 0, "raman_active": true, "kinetic_energy": "S 86%", "motion": "stretches Cd–S"}]}, "ground_state": {"method": "r²SCAN+rVV10", "program": "dft", "energy_above_hull_meV_per_atom": 5, "magnetic_order": "none"}, "notes_on_the_results": {"notes": ["The second strongest line, at 170 cm⁻¹, is 83% as strong as the strongest, so a small error could make them change places.", "The Born charges, as means over directions and each element's atoms, are 2.20 for Cd, −2.17 for Se and −2.33 for S.", "The lowest vibration at Γ, at 14 cm⁻¹, is too near zero to tell whether the crystal would distort.", "The remaining notes are on the crystal's structure and ground state.", "At its size, the gap in r²SCAN+rVV10 is typically 20 to 40% too narrow, by our tests, and can be under half the real one."]}, "run_times": {"this_property": ["r²SCAN+rVV10 finite-difference Γ-point phonons with their ground state (20 atoms, 64 k-points): 7.1 min on 16 vCPUs (AMD EPYC).", "r²SCAN DFPT permittivity and Born charges with their ground state (20 atoms, 64 k-points, 200-point k-mesh for the density and further k-points of its own for the field's response): 5.2 min on 16 vCPUs (Intel Xeon).", "Together these used 3.3 vCPU-hours."]}}